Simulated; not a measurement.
{"formula": "CaH4C4O6", "space_group": "C222_1", "property": "band gap under pressure", "method": {"name": "r²SCAN, from cells of slightly less and more volume with the shape and atoms relaxed, at 0 K", "program": "dft", "known_error": "In our tests of r²SCAN on nine mostly stiff crystals without moments, the gap's dE/d ln V was on average 1.0 eV from the measured one and its dE/dP 7 meV per GPa, though a soft crystal's error per GPa can be many times that."}, "notes": ["The remaining notes are on the crystal's structure and ground state.", "The gap in r²SCAN is typically 20 to 30% too narrow, by our tests."], "caution": "Some of these results are doubtful; see the notes after them.", "values": {"gap_slope_with_pressure_meV_per_GPa": -8.4, "gap_slope_with_log_volume_eV": 0.44, "least_direct_gap_slope_with_log_volume_eV": 0.11, "hydrostatic_bulk_modulus_GPa": 52.5}, "structure": {"cell": {"a": 7.64, "b": 9.894, "c": 7.206}, "sites": [["Ca", "4b", 0, 0.0883, 0.25], ["H", "8c", -0.0043, 0.3828, 0.5421], ["H", "8c", 0.1597, 0.4502, 0.2614], ["C", "8c", 0.0681, 0.3623, 0.6702], ["C", "8c", 0.1571, 0.2253, 0.6462], ["O", "8c", 0.0679, 0.1323, 0.5738], ["O", "8c", 0.1873, 0.2856, 0.2021], ["O", "8c", 0.2002, 0.4588, 0.7019]], "relaxed_in": "r²SCAN", "starting_structure": "a measured one from the Crystallography Open Database"}, "ground_state": {"method": "r²SCAN", "program": "dft", "energy_above_hull_meV_per_atom": 137, "band_gap_eV": 5.22, "magnetic_order": "none"}, "notes_on_the_results": {"notes": ["With 2% less and more volume (steps of 0.02 in ln V), and the shape and atoms relaxed, the pressure changes by +1.12 and −0.98 GPa, which is a bulk modulus of 52.5 GPa. Each 1% of volume changes a by 0.21%, b by 0.21% and c by 0.58%.", "The r²SCAN gap changes by −10 meV when squeezed and by +8 meV when stretched, so dE/d ln V is 0.44 eV and dE/dP is −8.4 meV per GPa.", "The least direct gap changes by −5 meV when squeezed and by −1 meV when stretched, so its dE/d ln V is 0.11 eV and its dE/dP is −2.1 meV per GPa. The two sides differ, so that slope is rough.", "A slope of under 1 eV in the volume is within the method's error, so even its sign is unsure."]}, "run_times": {"this_property": ["r²SCAN relaxation in a fixed cell, 8 runs (30 atoms, 144 k-points): from 17 s (4 steps) to 39 s (8 steps) on 16 vCPUs (AMD EPYC), summing to 3.4 min.", "r²SCAN single point with band energies, 3 runs (30 atoms, 36 k-points): from 8 s to 13 s (both of those: bands at 39 k-points) on 16 vCPUs (AMD EPYC), summing to 32 s.", "Together these used 62 vCPU-minutes."]}}